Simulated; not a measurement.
{"formula": "Mg3Hf2NbN6", "space_group": "C2/m", "property": "plasma frequency and Fermi velocity", "method": {"name": "r²SCAN", "program": "The DFT code and BoltzTraP2 26.3.1", "known_error": "In our tests on 28 metals, its plasma frequencies missed the measured ones by 13% in the median and were mostly too high, most of all in the magnets Fe and FeSn, at 1.7 and 2.6 times the measured."}, "notes": ["BoltzTraP2 interpolated the bands from 457 irreducible k-points. The sums over the Fermi surface are at 300 K, without spin–orbit coupling. The plasma frequency is Drude's, unscreened. All electrons are taken to have one mean free path λ, which isn't calculated. Correlations that make electrons heavier are left out."], "values": {"plasma_frequency_eV": 3.09, "rms_fermi_velocity_1e5_m_per_s": 4.96, "resistivity_times_mean_free_path_1e-16_ohm_m2": 26.7, "lowest_plasma_frequency_eV": 2.19, "highest_plasma_frequency_eV": 4.01, "resistivity_times_mean_free_path_along_best_axis_1e-16_ohm_m2": 16.7, "resistivity_times_mean_free_path_along_worst_axis_1e-16_ohm_m2": 48.8}, "structure": {"cell": {"a": 13.67, "b": 3.136, "c": 6.282, "beta": 103.09}, "sites": [["Mg", "2a", 0, 0, 0], ["Mg", "4i", 0.3344, 0, 0.6684], ["Hf", "4i", 0.3345, 0, 0.1676], ["Nb", "2c", 0, 0, 0.5], ["N", "4i", 0.1617, 0, 0.5843], ["N", "4i", 0.1685, 0, 0.0768], ["N", "4i", 0.4988, 0, 0.2579]], "relaxed_in": "r²SCAN", "starting_structure": "a calculated one from the Alexandria database"}, "ground_state": {"method": "r²SCAN", "program": "dft", "energy_above_hull_meV_per_atom": 56, "magnetic_order": "none"}, "notes_on_the_results": {"notes": ["The plasma frequency is 4.01 eV along b, 2.77 at 29° from [101] and 2.19 at 12° from [10−1], with a root mean square of 3.09. On their own k-mesh, these sums have 0.16 states per eV and atom at the Fermi level.", "The resistivity times λ is 16.7 × 10⁻¹⁶ Ω m² along b, 31.1 at 28° from [101] and 48.8 at 14° from [10−1], with a harmonic mean of 26.7.", "The remaining notes are on the crystal's structure and ground state.", "The ground state's Fermi level lies about 1.1 eV above a gap of about 0.8 eV, with 1 electron between them for every 12 atoms."]}, "run_times": {"this_property": ["r²SCAN single point with band energies, 3 runs (12 atoms, 405 k-points): from 12 s (bands at 180 k-points) to 13 s (bands at 320 k-points) on 16 vCPUs (AMD EPYC), summing to 37 s.", "BoltzTraP2, band interpolation and Boltzmann transport, 2 runs (12 atoms, 2 bands): 3 s (180 irreducible k-points) and 3 s (457 irreducible k-points) on 4 vCPUs (AMD EPYC).", "Together these used 10 vCPU-minutes."]}}